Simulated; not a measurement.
{"formula": "CdO", "space_group": "Fm-3m", "property": "relaxed structure and ground state", "method": {"name": "optB88-vdW", "program": "VASP 6.6.1", "in_general": "The crystal is relaxed with density functional theory in VASP, a plane-wave PAW code, using optB88-vdW, a nonlocal van der Waals functional, with spin. DFT starts from a learned potential's guess (PET-MAD or PET-OMat) where that lies near the starting structure, and from the starting structure too where the guess goes far. A few collinear magnetic orders are tried wherever a moment survives, and the relaxation keeps the starting symmetry unless such an order lowers it. All this is at 0 K, for perfectly ordered crystals, without zero-point energy, spin–orbit coupling or a Hubbard U. VASP gives the energies, forces and stresses, and our own optimiser moves the atoms and the cell, with the stress corrected for the finite cutoff."}, "structure": {"cell": {"a": 4.742}, "sites": [["Cd", "4a", 0, 0, 0], ["O", "4b", 0.5, 0.5, 0.5]], "relaxed_in": "optB88-vdW", "starting_structure": "a measured one from the Crystallography Open Database", "before_relaxation": {"space_group": "Fm-3m", "cell": {"a": 4.696}, "sites": [["Cd", "4a", 0, 0, 0], ["O", "4b", 0.5, 0.5, 0.5]]}}, "values": {"volume_Å3_per_atom": 13.33, "density_g_per_cm3": 8.0, "formation_energy_eV_per_atom": -1.223, "band_gap_eV": 0.0, "magnetic_order": "none"}, "measured": ["Measured at an unlisted temperature: a = 4.696 Å (Zhang, Physics and Chemistry of Minerals, 1999; COD 9006671). The relaxed volume is 3.0% larger."], "notes_on_the_results": {"notes": ["Relaxed CdO: space group Fm-3m, 2 atoms in the primitive cell, 13.33 Å³ per atom, 8.00 g/cm³", "Neighbours: Cd has 6 O at 2.37 Å [CdO₆ octahedron]. O has 6 Cd at 2.37 Å. The shortest Cd–Cd distance is 3.35 Å.", "Formation energy: −1.223 eV per atom, from hcp Cd (space group P6_3/mmc) and O₂ molecules.", "Magnetism: no moments. No lower state came from starting with parallel spins.", "Band gap (optB88-vdW): none, as the valence and conduction bands overlap, by at least 0.41 eV. The density of states at the Fermi level, averaged over about 0.1 eV, is 0.04 per eV per atom."]}, "run_times": {"this_calculation": ["VASP, optB88-vdW single point, 3 runs (2 atoms, light settings): from 9 s (8×8×8 k-mesh) to 19 s (8×8×8 k-mesh, spin-polarised) on 16 vCPUs, summing to 46 s.", "The learned potential PET-OMat, finite-difference Hessian to precondition DFT's relaxation, 2 runs (2 atoms): 8 to 11 s each on 4 vCPUs (AMD EPYC).", "VASP, optB88-vdW relaxation, 2 runs (2 atoms, 3 steps): 24 s (12×12×12 k-mesh) and 29 s (16×16×16 k-mesh) on 16 vCPUs (AMD EPYC).", "VASP, optB88-vdW single point with band energies (2 atoms, 12×12×12 k-mesh, bands at 534 k-points): 35 s on 16 vCPUs (AMD EPYC).", "Together these used 37 vCPU-minutes."]}}